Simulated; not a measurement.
{"formula": "Ti2Mn", "space_group": "I4/mmm", "property": "Bader charges", "method": {"name": "r²SCAN, with Bader's analysis of the density", "program": "our DFT code", "known_error": "In our tests on over 100 crystals, our DFT code's and VASP's mean charges of an element differed by 0.01 e in the median, and by about 0.3 e at most, in perchlorates, where our DFT code's match a calculation with all the electrons."}, "notes": ["A Bader charge is not an oxidation state: in a salt it's usually smaller, and in an alloy it also counts how the atoms share the space.", "Our own script averages the atoms' charges, and gives any maximum of the density on a bond between two like atoms of a non-metal or metalloid to those atoms.", "Electrons between the atoms, as in an electride, count as an atom's unless the density has a maximum there."], "caution": "The crystal's structure or ground state is in some doubt; see the notes after the results.", "structure": {"cell": {"a": 3.016, "c": 9.712}, "sites": [["Ti", "4e", 0, 0, 0.3549], ["Mn", "2a", 0, 0, 0]], "relaxed_in": "r²SCAN", "starting_structure": "a calculated one, made by putting other elements into a structure from the Materials Project or the Crystallography Open Database and relaxing it with the learned potential PET-OMat"}, "values": {"mean_charges_e": {"Ti": 0.83, "Mn": -1.65}, "mean_basin_volumes_Å3": {"Ti": 12.6, "Mn": 19.0}}, "ground_state": {"method": "r²SCAN", "program": "our DFT code", "energy_above_hull_meV_per_atom": 25, "magnetic_order": "ferrimagnetic"}, "notes_on_the_results": {"notes": ["The remaining notes are on the crystal's structure and ground state.", "Another structure of this formula, one from OQMD in space group Cmcm, lies 5 meV per atom below the crystal.", "DFT often gives a metal weak moments that the real one lacks, so this one's may not be real.", "Against the structure on which the magnetic orders were first compared, the lowest one's relaxation strains the crystal by up to 1.5%."]}, "run_times": {"this_property": ["Our DFT code, r²SCAN single point with Bader charges (3 atoms, 6,561 k-points, spin-polarised): 56 s on 4 vCPUs (AMD EPYC)."]}}